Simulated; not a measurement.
{"formula": "GaS", "space_group": "P6_3/mmc", "property": "band gap", "method": {"name": "HSE06, without phonons or spin–orbit coupling, but for the values that name the coupling", "program": "dft", "known_error": "In our tests on 150 semiconductors to which it gave 1 to 4 eV, HSE06 missed the measured gap by 0.3 eV on average, and was up to about 1 eV too narrow in ionic ones."}, "structure": {"cell": {"a": 3.579, "c": 15.565}, "sites": [["Ga", "4f", "1/3", "2/3", 0.1717], ["S", "4f", "1/3", "2/3", 0.6029]], "relaxed_in": "r²SCAN+rVV10", "starting_structure": "a measured one from the Crystallography Open Database"}, "values": {"band_gap_eV": 2.33, "gap_type": "indirect", "valence_top_at": "Γ", "conduction_bottom_at": "M", "least_direct_gap_eV": 2.76, "least_direct_gap_at": "Γ", "band_gap_with_spin_orbit_eV": 2.33}, "measured": ["The measured band gap is 2.59 eV, an indirect gap, at 77 K, taken here to be of the form with space group P6_3/mmc (quoted by Cardona et al., arXiv:2211.03366, 2022).", "The measured least direct gap is 2.92 eV, from a resonance 0.39 eV broad, at 295 K, by modulated reflectance, on a Bridgman-grown crystal (Zelewski and Kudrawiec, Scientific Reports, 2017).", "A measured gap includes the effects of vibrations and of spin–orbit coupling, which usually narrow it, and an optical one is lower again by the exciton's binding. Where the gap is indirect, a value that isn't said to be direct or indirect may be the lowest direct gap.", "Measured: band gap 2.5 eV.", "Measured: band gap 2.4 eV (approximate).", "Measured: smallest direct gap 2.79 eV (powder, diffuse reflectance).", "Measured: smallest direct gap 3.05 eV (hexagonal).", "Measured: smallest direct gap 2.83 eV (single crystal, 298 K, peak position, possibly excitonic, reflection peak)."], "ground_state": {"method": "r²SCAN+rVV10", "program": "dft", "energy_above_hull_meV_per_atom": 0, "band_gap_eV": 1.86, "magnetic_order": "none"}, "notes_on_the_results": {"notes": ["Spin–orbit coupling doesn't change the gap in r²SCAN on this structure, and so is taken not to change HSE06's."]}, "run_times": {"this_property": ["HSE06 single point with band energies (8 atoms, 98 k-points, bands at 2 k-points): 56 s on 16 vCPUs (Intel Xeon).", "r²SCAN single point, 2 runs (8 atoms): 4 s (98 k-points) and 5 s (363 k-points) on 4 vCPUs (Intel Xeon).", "r²SCAN single point with band energies, 2 runs (8 atoms, 98 k-points): 4 s (bands at 8 k-points) and 6 s (bands at 53 k-points) on 4 vCPUs (Intel Xeon).", "r²SCAN+SOC single point with band energies (8 atoms, 98 k-points, with a search for the band edges): 94 s on 16 vCPUs (Intel Xeon).", "Together these used 41 vCPU-minutes.", "Of these, the runs added for a study of the band edges with spin–orbit coupling used 26 vCPU-minutes."]}}